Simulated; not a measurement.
{"formula": "WO3", "space_group": "P4/ncc", "property": "Seebeck coefficient against doping and temperature", "of": {"carriers": "electrons"}, "method": {"name": "Boltzmann equation at a constant relaxation time, on r²SCAN's bands with spin–orbit coupling", "program": "The DFT code and BoltzTraP2 26.3.1"}, "notes": ["BoltzTraP2 interpolated the bands from 227 k-points that symmetry leaves distinct, and misses further points near the edges by about 1 meV.", "Each mass is that of one parabolic band with as many electrons and the same conductivity or Seebeck coefficient.", "While one sign of carrier conducts, the coefficient depends on how the relaxation time changes with energy, and not on its length. The second set of values has scattering in proportion to the density of states, which in doped crystals missed measurements by more, nearly always falling short, and sometimes had the wrong sign.", "The highest power factor is sought among the dopings of 10¹⁷ to 10²¹ per cm³ that give the coefficient the carriers' own sign, and leave the Fermi level within 0.5 eV of the gap.", "Doping only moves the Fermi level in the static crystal's bands, which is crude at 10²¹ per cm³. Phonon drag and polarons are left out, and whether the crystal can be so doped or so heated isn't calculated.", "The remaining notes are on the crystal's structure and ground state.", "The gap in r²SCAN is typically 20 to 30% too narrow, by our tests."], "caution": "Some of these results are doubtful; see the notes after them.", "structure": {"origin_choice": 2, "cell": {"a": 5.221, "c": 7.947}, "sites": [["W", "4c", 0.25, 0.25, 0.2141], ["O", "4c", 0.25, 0.25, 0.4953], ["O", "8f", 0.0441, 0.9559, 0.25]], "relaxed_in": "r²SCAN", "starting_structure": "a calculated one from the Materials Project"}, "values": {"net_doping_per_cm3": [1e+18, 1e+19, 1e+20, 1e+21], "seebeck_coefficient_microvolt_per_K": {"300 K": [-517, -319, -125, -16], "600 K": [-578, -379, -182, -33], "900 K": [-612, -415, -217, -49]}, "seebeck_coefficient_with_scattering_by_density_of_states_microvolt_per_K": {"300 K": [-499, -304, -119, -11], "600 K": [-567, -369, -173, -23], "900 K": [-601, -403, -206, -35]}, "seebeck_coefficient_by_axis_microvolt_per_K": {"a": {"300 K": [-517, -319, -125, -16], "600 K": [-578, -379, -182, -33], "900 K": [-613, -415, -217, -49]}, "c": {"300 K": [-413, -216, -45, -26], "600 K": [-493, -296, -114, -58], "900 K": [563, -341, -175, -227]}}, "conductivity_over_relaxation_time_1e18_per_ohm_m_s": {"300 K": [0.087, 0.87, 8.6, 67], "600 K": [0.084, 0.84, 8.3, 66], "900 K": [0.081, 0.81, 8.0, 65]}, "conductivity_over_relaxation_time_by_axis_1e18_per_ohm_m_s": {"a": {"300 K": [0.13, 1.3, 13, 100], "600 K": [0.13, 1.3, 12, 99], "900 K": [0.12, 1.2, 12, 98]}, "c": {"300 K": [9.2e-05, 0.00082, 0.0035, 0.013], "600 K": [4.2e-05, 0.0004, 0.0027, 0.013], "900 K": [6.7e-05, 0.00028, 0.0022, 0.018]}}, "undoped_seebeck_coefficient_microvolt_per_K": {"900 K": -643}, "undoped_seebeck_coefficient_with_scattering_by_density_of_states_microvolt_per_K": {"900 K": -845}, "undoped_seebeck_coefficient_by_axis_microvolt_per_K": {"a": {"900 K": -748}, "c": {"900 K": 1131}}, "undoped_conductivity_over_relaxation_time_1e18_per_ohm_m_s": {"900 K": 0.0048}, "undoped_conductivity_over_relaxation_time_by_axis_1e18_per_ohm_m_s": {"a": {"900 K": 0.0068}, "c": {"900 K": 0.0008}}, "undoped_carriers_of_each_sign_per_cm3": {"900 K": 5.2e+16}, "fermi_level_above_the_conduction_band_bottom_eV": {"300 K": [-0.09, -0.03, 0.05, 0.41], "600 K": [-0.24, -0.11, 0.03, 0.4], "900 K": [-0.39, -0.21, -0.01, 0.4]}, "conductivity_mass_in_electron_masses": {"300 K": [0.32, 0.32, 0.33, 0.42], "600 K": [0.33, 0.33, 0.34, 0.43], "900 K": [0.35, 0.35, 0.35, 0.43]}, "seebeck_mass_in_electron_masses": {"300 K": [1.2, 1.2, 1.0, 0.54], "600 K": [0.96, 0.95, 0.89, 0.55], "900 K": [0.84, 0.84, 0.8, 0.55]}, "highest_power_factor_over_relaxation_time_1e10_W_per_m_K2_s": {"300 K": 14, "600 K": 28, "900 K": 40}, "doping_at_that_power_factor_per_cm3": {"300 K": 6e+19, "600 K": 1e+20, "900 K": 2e+20}, "seebeck_coefficient_at_that_power_factor_microvolt_per_K": {"300 K": -169, "600 K": -170, "900 K": -172}, "gap_of_these_bands_eV": 1.49}, "ground_state": {"method": "r²SCAN", "program": "dft", "energy_above_hull_meV_per_atom": 5, "magnetic_order": "none"}, "notes_on_the_results": {"notes": ["The bands have a gap of 1.49 eV, against a gap of 1.53 eV without spin–orbit coupling.", "Within 0.3 eV of their bottom, the conduction bands have minima at Γ (one valley) and at Z (one valley, 0.01 eV higher). Valleys with a barrier of under 15 meV between them count as one.", "The undoped values hang on the gap, and the coefficient above all on the assumption that electrons and holes have the same relaxation time. At 900 K they hold only for a perfect crystal, since a real one's defects can outnumber so few carriers. At 900 K the coefficient can be tens of μV/K off, since the sums count no state over 18 kT from the Fermi level. At 300 and 600 K the gap is too wide for the sums to give them.", "The values without an axis are for grains of all orientations side by side. It can conduct under 5% as well along c as it does at best, so the coefficient there is of little use, and a few carriers of the other sign can set it.", "The remaining notes are on the crystal's structure and ground state.", "The crystal lies 5 meV per atom above another structure of this formula, a measured one (COD 2106293) in space group P-1."], "on_the_method": {"known_error": "In our only tests with gaps over 1 eV in r²SCAN, on three oxides and TiCoSb, whose gaps reach 2.2 eV, it fell short of all 14 measured coefficients, typically by a third."}}, "run_times": {"this_property": ["r²SCAN+SOC single point with band energies, 3 runs (16 atoms, 36 k-points): from 11 s (bands at 30 k-points) to 35 s (bands at 164 k-points) on 16 vCPUs (AMD EPYC), summing to 62 s.", "BoltzTraP2, band interpolation and Boltzmann transport (16 atoms, 15 bands, 227 irreducible k-points): 5 s on 4 vCPUs (AMD EPYC).", "BoltzTraP2, band interpolation and search for valleys (16 atoms, 15 bands, 227 irreducible k-points): 3 s on 4 vCPUs (AMD EPYC).", "Together these used 17 vCPU-minutes."]}}